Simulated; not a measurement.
{"formula": "CsTmS2", "space_group": "R-3m", "property": "point defect", "of": {"defect": "S vacancy"}, "method": {"name": "DD-RSH-CAM supercell at one k-point, with the atoms held where r²SCAN+rVV10 left them after a search in PBEsol, and corrected for its size", "program": "VASP 6.6.1, with our DFT code for the band gap and the permittivities, and pydefect 0.10.1 for the correction", "known_error": "Seven anion vacancies' levels were 0.2 eV from measured ones on average."}, "notes": ["Charges from +2 to 0 were calculated, in a supercell of 48 atoms whose images lie 11.5 Å apart. There, at one mean-value k-point, away from Γ, VASP relaxed six defect structures with PBEsol, and then, with r²SCAN+rVV10, the best at each charge that the defect held. A relaxation stops, often at its first step in the second functional, once it is predicted to gain under 4 meV more in the first or 8 meV in the second, and that gain is counted. One that runs out of steps may have up to 50 meV left. The size correction (after Kumagai and Oba) uses a static permittivity of 8.8 to 12.7 by axis.", "The remaining notes are on the crystal's structure and ground state.", "Tm is calculated as trivalent, with its 4f electrons held in the core, so their moment and levels are left out. Its PAW file is pslibrary's, regenerated with an added f projector that was set by agreement with VASP.", "Tm's empty 4f level may really lie below the conduction band, and narrow the gap.", "The gap in r²SCAN+rVV10 is usually too narrow, unless a real 4f level lies inside it."], "caution": "Some of these results are doubtful; see the notes after them.", "structure": {"cell": {"a": 3.995, "c": 23.999}, "sites": [["Cs", "3a", 0, 0, 0], ["Tm", "3b", 0, 0, 0.5], ["S", "6c", 0, 0, 0.2269]], "relaxed_in": "r²SCAN+rVV10", "starting_structure": "a calculated one from the Materials Project"}, "values": {"host_band_gap_eV": 3.68, "stable_charges": [2, 1, 0], "further_charges_may_be_stable": true, "transition_levels": [{"charges": "+2/+1", "above_valence_band_eV": 2.45, "below_conduction_band_eV": 1.23}, {"charges": "+1/0", "above_valence_band_eV": 3.37, "below_conduction_band_eV": 0.31}]}, "ground_state": {"method": "r²SCAN+rVV10", "program": "our DFT code", "energy_above_hull_meV_per_atom": 0, "magnetic_order_without_4f_moments": "none"}, "notes_on_the_results": {"notes": ["VASP then ran DD-RSH-CAM on three of the defect's structures and on the perfect cell, with the atoms held. Those are the states that were stable in r²SCAN or might become so, and the hybrid hasn't tested any other charge. The valence-band top is the perfect cell's highest level, moved by r²SCAN's step from its k-point to the true top, and the gap of 3.7 eV is DD-RSH-CAM's by our DFT code. The 4f electrons of Tm are held in the core, so any band edge, level or trapping that they would bring is left out. DD-RSH-CAM's share of exact exchange falls from 100% at short range to 21% at long range, which is the inverse of the crystal's electronic permittivity, and is half way between at 0.4 Å.", "As the Fermi level rises through the gap, the defect's charge goes from +2 to +1, then 0. (+2/+1) lies 2.45 eV above the valence-band top and 1.23 eV below the conduction-band bottom. (+1/0) lies 3.37 eV above the valence-band top and 0.31 eV below the conduction-band bottom. No negative state was found to be stable in the gap.", "Counting from the valence-band top, the study from r²SCAN+rVV10's energies, in HSE06's gap of 3.0 eV, has (+2/+1) at 1.86 eV; (+1/0) at 2.88 eV. That puts (+2/+1) 1.14 eV and (+1/0) 0.13 eV below HSE06's conduction-band bottom.", "At a charge of +2, its 3 nearest Tm (at first 2.72 Å away) move about 0.3 Å outwards. At a charge of +1, with one unpaired electron and 76% of the atoms' spin on three Tm, its 3 nearest Tm (at first 2.72 Å away) move about 0.1 Å outwards. At a charge of 0, its 3 nearest Tm (at first 2.72 Å away) move by under 0.05 Å on average.", "No run was made at a negative charge, since the search stops where PBEsol shows no level of the defect's own for more electrons, so such a state isn't ruled out.", "Another form of this crystal is 2 meV per atom lower, so this one may be unstable to a distortion that this supercell can't hold."]}, "run_times": {"this_property": ["Our DFT code, r²SCAN DFPT permittivity and Born charges with their ground state (4 atoms, 100 k-points, 240-point k-mesh for the field's response in a reduced basis, 1,600-point k-mesh for the sum of the electric susceptibility): 1.8 min on 4 vCPUs (AMD EPYC).", "Our DFT code, RPA@r²SCAN dielectric matrix at one q-point with its ground state (4 atoms, 4 k-points, 993 empty bands, 150 eV screening cutoff): 6 s on 16 vCPUs (Intel Xeon).", "Our DFT code, DD-RSH-CAM single point (4 atoms, 100 k-points): 26 s on 16 vCPUs (Intel Xeon).", "Our DFT code, DD-RSH-CAM's screened stand-in single point with band energies (4 atoms, 100 k-points, bands at 1 k-point): 37 s on 16 vCPUs (Intel Xeon).", "Our DFT code, r²SCAN single point, 2 runs (4 atoms): 5 s (100 k-points) and 6 s (392 k-points) on 4 vCPUs (AMD EPYC).", "Our DFT code, r²SCAN single point with band energies, 3 runs (4 atoms): from 6 s (100 k-points, bands at 13 k-points) to 7 s (100 k-points, bands at 60 k-points) on 4 vCPUs (AMD EPYC), summing to 19 s.", "Our DFT code, HSE06 single point with band energies (4 atoms, 100 k-points, bands at 1 k-point): 16 s on 16 vCPUs (AMD EPYC).", "Our DFT code, r²SCAN DFPT Γ-point phonons, permittivity and Born charges with their ground state (4 atoms, 100 k-points, 240-point k-mesh for the field's response in a reduced basis, 1,600-point k-mesh for the sum of the electric susceptibility): 3.3 min on 4 vCPUs (AMD EPYC).", "pydefect, finite-size charge corrections, 8 runs: 2 to 3 s each on 4 vCPUs, summing to 18 s.", "Its runs, timed or not, include those on the perfect crystal, and the semilocal search for the defect's structures."]}}